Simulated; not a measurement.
{"formula": "ZrO2", "space_group": "P2_1/c", "property": "relaxed structure and ground state", "method": {"name": "r²SCAN0", "program": "dft", "in_general": "The crystal is relaxed with density functional theory in a plane-wave PAW code, using r²SCAN0, a hybrid of r²SCAN with a quarter of exact exchange, with spin. DFT starts from a learned potential's guess (PET-MAD or PET-OMat) where that lies near the starting structure, and from the starting structure too where the guess goes far. A few collinear magnetic orders are tried wherever a moment survives, and the relaxation keeps the starting symmetry unless such an order lowers it. All this is at 0 K, for perfectly ordered crystals, without zero-point energy, spin–orbit coupling, a Hubbard U or long-range dispersion forces. Here r²SCAN relaxes each crystal first and searches its magnetic orders. r²SCAN0 then relaxes it again on a coarser k-mesh, and its energy is corrected to the usual mesh by the change that r²SCAN shows between the two. In HSE06, where we tested it, that leaves an error of about 2 meV per atom in an insulator, and up to 20 in a metal. Where both functionals give a crystal no moments and a gap of over 0.15 eV, and r²SCAN shows that the coarser mesh displaces its structure, that is corrected in the same way."}, "structure": {"cell": {"a": 5.132, "b": 5.195, "c": 5.3, "beta": 99.33}, "sites": [["Zr", "4e", 0.2244, 0.041, 0.2908], ["O", "4e", 0.0495, 0.7429, 0.5218], ["O", "4e", 0.4309, 0.1676, 0.6545]], "relaxed_in": "r²SCAN0", "starting_structure": "a measured one from the Crystallography Open Database", "before_relaxation": {"space_group": "P2_1/c", "cell": {"a": 5.148, "b": 5.21, "c": 5.316, "beta": 99.21}, "sites": [["Zr", "4e", 0.2247, 0.0399, 0.2909], ["O", "4e", 0.051, 0.7401, 0.522], ["O", "4e", 0.432, 0.171, 0.658]]}}, "values": {"volume_Å3_per_atom": 11.62, "density_g_per_cm3": 5.87, "formation_energy_eV_per_atom": -3.83, "band_gap_eV": 6.43, "least_direct_gap_eV": 6.47, "magnetic_order": "none"}, "measured": ["Measured at 298 K: a = 5.148 Å, b = 5.210 Å, c = 5.316 Å and β = 99.21° (Suzuki-Muresan et al., Journal of Applied Crystallography, 2010; COD 2300296). The relaxed volume is 0.9% smaller. In the measured cell, the relaxed fractional coordinates put every atom within 0.03 Å of its measured place."], "notes_on_the_results": {"notes": ["Relaxed ZrO₂: space group P2_1/c, 12 atoms in the primitive cell, 11.62 Å³ per atom, 5.87 g/cm³", "Neighbours: Zr has 7 O at 2.05 to 2.25 Å. O1 has 4 Zr (1 at 2.14, 1 at 2.16 and 2 at 2.25 Å). O2 has 3 Zr (2 at 2.05 and 1 at 2.15 Å). The shortest Zr–Zr distance is 3.33 Å.", "Formation energy: −3.830 eV per atom, from ω-Zr (space group P6/mmm; r²SCAN0 puts this form 18 meV per atom lower than hcp Zr) and O₂ molecules.", "Magnetism: no moments.", "r²SCAN had relaxed the crystal to 11.81 Å³ per atom.", "Band gap (r²SCAN0): 6.43 eV, indirect, from Γ to the zone-boundary point k = (0.5, 0, 0). The least direct gap is 6.47 eV, at a point near k = (0.45, 0, 0.14). On this structure r²SCAN's gap is 4.24 eV, and its least direct gap is 4.28 eV. Here k is in the reciprocal axes of the conventional cell."]}, "run_times": {"this_calculation": ["r²SCAN single point, 4 runs (12 atoms): from 3 s (3×3×3 k-mesh) to 28 s (72 k-points, spin-polarised) on 4 vCPUs, summing to 62 s.", "r²SCAN relaxation (12 atoms, 72 k-points, 6 steps): 70 s on 4 vCPUs (Intel Xeon).", "r²SCAN0 relaxation (12 atoms, 3×3×3 k-mesh, 7 steps): 88 s on 16 vCPUs (AMD EPYC).", "r²SCAN single point with band energies (12 atoms, 72 k-points, bands at 147 k-points): 8 s on 16 vCPUs (Intel Xeon).", "r²SCAN single point with band energies, 2 runs (12 atoms, 72 k-points): 6 s (bands at 10 k-points) and 9 s (bands at 32 k-points) on 4 vCPUs (Intel Xeon).", "r²SCAN0 single point with band energies (12 atoms, 40 k-points, bands at 3 k-points): 23 s on 16 vCPUs (AMD EPYC).", "Together these used 42 vCPU-minutes."]}}